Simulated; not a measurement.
{"title": "The resistivity that dilute Pt adds to TaSi2", "method": "Plane-wave PAW DFT in our DFT code, at 570 eV with a Fermi–Dirac smearing of 0.1 eV. In a small cell of 72 sites, r²SCAN relaxed each defect from one or more shaken starts with no symmetry, and the lowest end was searched for lower electronic and magnetic states in each functional but LAK, which is run without spin, and only where r²SCAN finds no moment. A moment that gains under 0.01 eV is dropped. That form, and up to two within 0.2 eV of it, were then relaxed with their symmetry held in a large cell of 243 sites at the crystal's own lattice, which chose between them. The resistivity is that of a lone defect in the infinite metal, to all orders in the large cell's self-consistent potential (on 3×3×3 k-points), and is averaged over its equivalent sites and orientations. One at.% is one defect for each 100 of the crystal's atoms. PBEsol, RPBE and LAK take the same structure, scaled to their own volume of the crystal. It's the cold, dilute limit, with no phonons, clusters or Kondo effect, and with no spin–orbit coupling unless that is named.", "our tests": "In our r²SCAN tests on about ten symmetric defects in six good metals, a denser mesh or a smearing of 0.04 eV changed the resistivity by at most 2%, and a cell of half the size by at most 4% (or 5% for one very weak scatterer). On 28 impurities' places, about twice as many fresh starts of the same kinds found nothing lower by more than about 0.01 eV, but other kinds of start often did. The functionals' spread is no bound on the error. Where H, B, C, N, O, F, P, S, Cl or Ar stands for a host atom, it was also searched from farther off that site. That found a lower form or pair at about one site in five, as their records say. Other guests had that search only in a few roomy hosts. About 600 of the searched sites also had a wider search in VASP, which led to a still lower form or pair at about 4% of them, so some of the rest probably have one too.", "lab check": "This method passed its lab check on elemental metals. The main method differed from the measured residual resistivities of 67 solutes and vacancies, in 12 elemental metals, by 30% on average, where our limit for passing is 35%. The 6 vacancies were off by a factor of 1.6 on average (5 too high), and the 12 solutes in cobalt by a factor of 1.6 on average (11 too low). The worst was a magnetic solute, too low by a factor of 4.9 in r²SCAN, but within a quarter in three other functionals. The main method differed from 6 less certain values, among them Ru's only two, by a factor of 2.3 on average. We found no measurement for Rh, Ir or a compound.", "host": {"formula": "TaSi2", "structure": "C40", "space group": "P6_222 (180)", "a, b and c in r²SCAN, Å": [4.776, 4.776, 6.56]}, "defects": [{"defect": "Pt on the Ta site", "the added resistivity in the dilute limit, in µΩ·cm per at.%, as a mean over directions": {"r²SCAN": 83.2, "PBEsol": 82.7, "RPBE": 84.1, "LAK": 83.1}, "the methods' range, as % of their mean": 2, "that resistivity along each axis, in r²SCAN": {"a": 94.4, "c": 61.0}, "that resistivity from the small cell, in r²SCAN": {"relaxed": 84.2, "with the host's atoms left on their sites": 86.8, "relaxed, with spin–orbit coupling": 87.1}, "the relaxed defect, in r²SCAN": {"nearest atoms' distances from it, Å (and those of their sites in the perfect crystal)": ["4 Si at 2.61 (2.60)", "4 Si at 2.78 (2.72)", "2 Si at 2.93 (2.82)", "4 Ta at 3.24 (3.24)"], "largest move of a host atom, Å": 0.1, "swelling of the crystal at a fixed number of sites, Å³, from the stress": -1.4, "Bader charge, e": -1.04, "host atoms' median Bader charges, e": {"Ta": 0.94, "Si": -0.47}}, "search": {"starts": 1}}, {"defect": "Pt on the Si site", "the added resistivity in the dilute limit, in µΩ·cm per at.%, as a mean over directions": {"r²SCAN": 61.9, "PBEsol": 60.2, "RPBE": 59.1, "LAK": 60.4}, "the methods' range, as % of their mean": 5, "that resistivity along each axis, in r²SCAN": {"a": 68.3, "c": 49.3}, "that resistivity from the small cell, in r²SCAN": {"relaxed": 62.9, "with the host's atoms left on their sites": 68.0, "relaxed, with spin–orbit coupling": 62.3}, "the relaxed defect, in r²SCAN": {"nearest atoms' distances from it, Å (and those of their sites in the perfect crystal)": ["2 Si at 2.52 (2.56)", "1 Si at 2.58 (2.66)", "2 Si at 2.70 (2.81)", "2 Ta at 2.70 (2.59)", "2 Ta at 2.80 (2.74)", "1 Ta at 2.87 (2.79)"], "largest move of a host atom, Å": 0.11, "swelling of the crystal at a fixed number of sites, Å³, from the stress": 6.1, "Bader charge, e": -1.39, "host atoms' median Bader charges, e": {"Ta": 0.94, "Si": -0.47}}, "search": {"starts": 1}}], "where it sits": {"about": "Each place's energy over the lowest one's, in eV, with any host atom that it replaces returned to the crystal. Vibrations are left out, and this doesn't say how much dissolves. The energies depend on the host's chemical potentials, and are given at the two outer bounds, where one of its own point defects costs nothing. A compound that forms a second phase first can stop an eV or more short of either. A functional is left out if those defects lack it, or if in it they would form by themselves. A place that is lowest at both bounds is lowest at any composition, and otherwise these don't settle it. From the small cell to the large one, the difference between the host's two chemical potentials moves in r²SCAN by about 0.3 eV at the bound that is rich in Si, so these energies may not have converged.", "at the bound that is rich in Ta": {"on the Ta site": {"r²SCAN": 3.54, "PBEsol": 3.38, "RPBE": 3.33}, "on the Si site": {"r²SCAN": 0.0, "PBEsol": 0.0, "RPBE": 0.0}}, "at the bound that is rich in Si": {"on the Ta site": {"r²SCAN": 0.0, "PBEsol": 0.0, "RPBE": 0.0}, "on the Si site": {"r²SCAN": 2.7, "PBEsol": 2.84, "RPBE": 2.3}}, "halfway between those": {"on the Ta site": {"r²SCAN": 0.42, "PBEsol": 0.27, "RPBE": 0.52}, "on the Si site": {"r²SCAN": 0.0, "PBEsol": 0.0, "RPBE": 0.0}}}, "series": ["The resistivity of Pt in place of an atom in conductors for wiring", "The resistivity of foreign atoms on the Ta site of TaSi2", "The resistivity of foreign atoms on the Si site of TaSi2"], "structures, in r²SCAN": {"crystal": {"primitive vectors, Å": [[4.7755, 0.0, 0.0], [-2.3878, 4.1357, 0.0], [0.0, 0.0, 6.5604]], "atoms, Å": ["Ta -1.1939 2.0679 1.0934", "Ta 1.1939 2.0679 5.467", "Ta 2.3878 0 3.2802", "Si 2.3878 2.8239 3.2802", "Si -1.2517 3.4798 5.467", "Si 1.2517 3.4798 1.0934", "Si 0 1.3119 3.2802", "Si 3.6394 0.6559 5.467", "Si 1.1361 0.6559 1.0934"], "supercell, in primitive vectors": [[3, 0, 0], [0, 3, 0], [0, 0, 3]]}, "Pt on the Ta site": {"place in the crystal, Å": [-1.194, 2.068, 1.093], "nearest atoms, from there": ["Pt 0 0 0", "Si 1.165 -0.739 2.219", "Si -0.058 1.378 -2.219", "Si -1.165 0.739 2.219", "Si 0.058 -1.378 -2.219", "Si 2.384 -1.42 -0.027", "Si -0.038 2.775 0.027", "Si -2.384 1.42 -0.027", "Si 0.038 -2.775 0.027", "Si 2.536 1.464 0", "Si -2.536 -1.464 0", "Ta 2.39 -0.005 -2.187", "Ta 1.19 2.073 2.187", "Ta -1.19 -2.073 2.187", "Ta -2.39 0.005 -2.187", "Si -1.194 3.379 2.196", "Si 2.33 -2.723 -2.196", "Si -2.33 2.723 -2.196", "Si 1.194 -3.379 2.196", "Si 3.577 0.752 2.19", "Si 2.439 2.722 -2.19", "Si -3.577 -0.752 2.19", "Si -2.439 -2.722 -2.19", "Si -0.049 1.414 4.392", "Si 1.201 -0.749 -4.392", "Si 0.049 -1.414 4.392", "Si -1.201 0.749 -4.392"]}, "Pt on the Si site": {"place in the crystal, Å": [2.388, 2.824, 3.28], "nearest atoms, from there": ["Pt 0 -0.037 0", "Si -1.119 0.642 -2.15", "Si 1.119 0.642 2.15", "Si 0 2.545 0", "Ta -1.237 -0.766 2.292", "Ta 1.237 -0.766 -2.292", "Si -2.291 -1.459 -0.016", "Si 2.291 -1.459 0.016", "Ta -2.435 1.354 0.008", "Ta 2.435 1.354 -0.008", "Ta 0 -2.906 0", "Si -1.135 1.966 2.186", "Si 1.135 1.966 -2.186", "Si 1.226 -2.161 2.188", "Si -1.226 -2.161 -2.188", "Ta -1.193 3.385 -2.185", "Ta 1.193 3.385 2.185", "Ta -3.591 -0.765 -2.191", "Ta 3.591 -0.765 2.191", "Si -3.637 0.656 2.196", "Si 3.637 0.656 -2.196", "Si -1.258 -3.476 2.201", "Si 1.258 -3.476 -2.201", "Si -1.129 0.678 4.397", "Si 1.129 0.678 -4.397", "Ta -1.182 -0.756 -4.374", "Ta 1.182 -0.756 4.374"]}}, "run_times": ["r²SCAN relaxation of the perfect crystal in our DFT code (9 atoms): 12 s on 8 vCPUs (AMD EPYC).", "r²SCAN relaxations from several starts, without symmetry, in our DFT code, 2 runs (72 atoms): 453 to 1,201 s each on 16 vCPUs (AMD EPYC, Intel Xeon Platinum 8488C).", "r²SCAN search for lower electronic states in our DFT code, 2 runs (72 atoms): 783 to 960 s each on 16 vCPUs (Intel Xeon 6975P-C, Intel Xeon Platinum 8375C).", "PBEsol stresses of the perfect crystal, for its volume, in our DFT code (9 atoms): 28 s on 8 vCPUs (AMD EPYC).", "PBEsol search for lower electronic states in our DFT code, 2 runs (72 atoms): 341 to 569 s each on 16 vCPUs (Intel Xeon, Intel Xeon 6975P-C).", "RPBE stresses of the perfect crystal, for its volume, in our DFT code (9 atoms): 27 s on 8 vCPUs (AMD EPYC).", "RPBE search for lower electronic states in our DFT code, 2 runs (72 atoms): 280 to 305 s each on 16 vCPUs (AMD EPYC 9755, Intel Xeon 6975P-C).", "r²SCAN relaxation in our DFT code (243 atoms): 1,073 s on 16 vCPUs (AMD EPYC 9755).", "r²SCAN residual resistivity in our DFT code, 5 runs (72 to 243 atoms): 211 to 1,023 s each on 16 vCPUs (AMD EPYC 9755, Intel Xeon, Intel Xeon 6975P-C).", "PBEsol residual resistivity in our DFT code, in which at least one calculation stopped for want of memory, 2 runs: 435 to 911 s each on 16 vCPUs (Intel Xeon).", "PBEsol residual resistivity in our DFT code, 2 runs (243 atoms): 30 to 36 s each on one H100.", "RPBE residual resistivity in our DFT code, in which at least one calculation stopped for want of memory, 2 runs: 723 to 744 s each on 16 vCPUs (AMD EPYC 9755, Intel Xeon).", "RPBE residual resistivity in our DFT code, 2 runs (243 atoms): 29 to 31 s each on one H100.", "LAK stresses of the perfect crystal, for its volume, in our DFT code (9 atoms): 35 s on 8 vCPUs (AMD EPYC).", "LAK residual resistivity in our DFT code, in which at least one calculation stopped for want of memory, 2 runs: 368 to 728 s each on 16 vCPUs (Intel Xeon, Intel Xeon 6975P-C).", "LAK residual resistivity in our DFT code, 2 runs (243 atoms): 35 to 39 s each on one H100.", "r²SCAN+SOC residual resistivity in our DFT code, in which at least one calculation stopped for want of memory, 2 runs: 145 to 206 s each on 16 vCPUs (Intel Xeon 6975P-C, Intel Xeon Platinum 8375C).", "r²SCAN+SOC residual resistivity in our DFT code, 2 runs (72 atoms): 41 to 48 s each on one H100.", "r²SCAN single point on the perfect supercell in our DFT code, 2 runs (72 to 243 atoms): 21 to 67 s each on 16 vCPUs (AMD EPYC).", "PBEsol single point on the perfect supercell in our DFT code (243 atoms): 89 s on 16 vCPUs (AMD EPYC).", "RPBE single point on the perfect supercell in our DFT code (243 atoms): 66 s on 16 vCPUs (AMD EPYC).", "r²SCAN stresses of the perfect crystal, for its volume, in our DFT code (9 atoms): 31 s on 8 vCPUs (AMD EPYC).", "r²SCAN relaxation in our DFT code, in which at least one calculation stopped for want of memory: 523 s on 16 vCPUs (Intel Xeon 6975P-C).", "r²SCAN relaxation in our DFT code (243 atoms): 34 s on one H100.", "r²SCAN residual resistivity in our DFT code, in which at least one calculation stopped for want of memory: 1,221 s on 16 vCPUs (Intel Xeon Platinum 8375C).", "r²SCAN residual resistivity in our DFT code (243 atoms): 39 s on one H100."]}